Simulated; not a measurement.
{"material": "amorphous SiO₂/largely crystalline HfO₂ with an oxide layer of 75% Zr and 25% Ce", "family": "dipole layers between amorphous silica and largely crystalline hafnia", "design": {"dopant": "Ce", "codopant": "Zr", "share": 75}, "added_cations_1e14_per_cm2": {"Ce": 1.81, "Zr": 5.44}, "method": "Learned potentials made this structure. NEP89 quenched the two films, and PET-MAD relaxed them, and then, with every mass set to 25 u, melted the middle of the stack at 5000 K, held it at 3200 K for 4.5 ps, cooled it to 1400 K in 9 ps and then to 100 K, and relaxed it. r²SCAN at 500 eV (PAW, Γ point, dipole correction) then relaxed it for up to 12 steps, towards 0.12 eV/Å. Atoms tagged 0 stayed where the potentials put them, and those tagged 2 moved as one body. The undoped stacks' and crystalline oxides' values were calculated beforehand in the DFT code, with the same PAW files. A threshold shift is the vacuum step of a blank, which is the same stack with a layer of HfO₂, less this stack's.", "check_against_measurements": "This method missed its check: for six elements, differences between mean shifts were 0.32 V off, where 0.25 was allowed and predicting no change gives 0.44. That supports a large change's direction, and not its size. The other quantities are unchecked. No measured shift was compared for Ce. No measured shift was compared for Zr.", "limits": "There is no silicon channel, gate metal or fixed charge, and the layer was put at the interface by hand. The potentials have no explicit long-range electrostatics. PET-MAD's energies favour large dipoles more than r²SCAN's do, so it probably exaggerates differences between layers. The slab's free faces can set its gap. The melt's height is fixed by an assumed volume for each oxide, which the added thickness mostly repeats.", "note": "This is one small glass. Its step scatters from glass to glass by 0.6 to 1.2 V, depending on the layer, so only the mean of many is a prediction. A state's shares are as the DFT code divides it among the atoms, and another division would give other shares.", "zero_of_the_shifts": "The blank only adds HfO₂ to HfO₂, which should shift nothing, yet its vacuum step lies 0.26 ± 0.05 V from that of the stack with no layer, for an unknown cause. So the zero of these shifts is unsure by about that much, and those from the blank were mostly more negative than the measured ones.", "threshold_shift_of_all_cells_V": {"mean": -0.289, "standard_error": 0.06, "cells": 124, "mean_from_the_stack_with_no_layer": -0.02}, "r2SCAN": {"vacuum_step_hafnia_less_silica_eV": -0.688, "slab_gap_eV": 1.739, "highest_filled_state_shares": {"O": 0.95, "Si": 0.0, "Hf": 0.05, "Ce": 0.0, "Zr": 0.0}, "lowest_empty_state_shares": {"O": 0.03, "Si": 0.0, "Hf": 0.0, "Ce": 0.97, "Zr": 0.0}, "threshold_shift_V": -0.934, "largest_force_left_eV_per_angstrom": 0.102, "dopants": {"Ce": {"effective_coordination_number": 4.17, "oxygen_bond_angstrom": 2.183, "share_of_its_oxygens_on_Si": 0.0, "share_of_its_oxygens_on_Hf": 0.8}, "Zr": {"effective_coordination_number": 4.78, "oxygen_bond_angstrom": 2.047, "share_of_its_oxygens_on_Si": 0.24, "share_of_its_oxygens_on_Hf": 0.64}}, "Si_O_Si_bridges": 45, "oxygens_on_one_Si": 6, "O_O_bonds": 0}, "structure_from_the_learned_potentials": {"cell_angstrom": [10.5, 10.5, 29.0], "elements": "O Si O Si O O O Si Si Si Si O O O O O O O Si O O O O O O O O Si Si O O O Si Si Si Si O O O O O Si O Si Si O O Si O O O Si Si Si O O Si O O O O O O O O O O Si Si O O Si O O O O Hf O Hf O Hf O O O O O O O Hf O O O O Hf O Hf Hf Hf Hf Hf O O O O O O O O Hf Hf O O O O O O O O Hf Hf O O Hf O Hf O O Hf O Hf O Hf O O Hf O Hf O Hf Hf O Hf O O Ce O O O Zr O O O Zr O O O O Zr Zr O O O Zr O Ce O Zr O", "tags": "111000110111011110001100110111010010110011110001111000000001000001000001122112111111121221121221221122221211112111222112122222222112112122121122111111111111111111111111", "positions_angstrom": [[7.254, 7.234, 11.471], [5.835, 3.9, 13.447], [6.71, 2.171, 10.109], [8.991, 2.382, 6.254], [5.299, 9.043, 7.153], [9.316, 6.219, 5.168], [0.048, 1.35, 14.947], [9.486, 1.336, 11.0], [4.609, 7.704, 7.736], [10.043, 5.304, 11.218], [6.707, 1.542, 11.662], [4.342, 5.975, 16.622], [9.418, 9.768, 7.516], [1.231, 8.788, 12.167], [7.152, 5.354, 9.743], [2.137, 7.134, 10.253], [3.953, 5.354, 9.702], [3.86, 3.095, 8.042], [1.38, 1.75, 6.613], [6.755, 5.609, 5.161], [2.311, 0.495, 13.176], [4.586, 7.82, 9.331], [10.026, 8.776, 5.167], [5.055, 3.831, 5.902], [8.626, 4.944, 11.906], [8.774, 0.676, 9.696], [8.08, 2.36, 7.608], [3.736, 6.866, 10.349], [1.269, 3.236, 10.451], [0.026, 6.742, 11.83], [10.437, 7.407, 7.366], [6.213, 10.481, 11.732], [5.292, 5.45, 5.834], [2.692, 6.386, 6.185], [2.657, 0.938, 9.372], [8.342, 5.941, 8.794], [4.339, 7.348, 11.759], [9.728, 5.576, 9.632], [0.071, 2.704, 6.527], [8.96, 0.892, 5.55], [1.702, 4.146, 9.229], [1.526, 10.382, 11.933], [10.34, 2.507, 10.269], [0.845, 7.832, 10.907], [9.948, 10.167, 6.018], [8.339, 5.241, 7.353], [8.464, 3.611, 5.335], [7.581, 1.459, 8.9], [8.303, 1.691, 12.052], [0.03, 0.475, 11.833], [6.019, 4.988, 12.225], [4.161, 2.634, 6.52], [5.199, 0.071, 7.668], [8.218, 5.172, 5.734], [0.951, 0.298, 6.015], [2.693, 2.35, 5.848], [10.4, 7.28, 5.735], [2.547, 5.174, 7.278], [3.906, 0.121, 8.647], [10.421, 8.526, 9.766], [8.208, 7.57, 8.635], [5.4, 6.366, 7.201], [3.919, 6.022, 5.151], [6.625, 0.3, 8.376], [1.715, 1.569, 8.177], [2.15, 10.283, 10.408], [4.995, 1.237, 6.542], [9.597, 8.398, 8.366], [3.162, 4.442, 8.606], [3.12, 7.67, 7.079], [1.366, 6.71, 5.334], [7.219, 5.612, 11.361], [2.58, 7.72, 14.343], [1.82, 9.726, 23.845], [1.821, 6.228, 23.849], [7.089, 0.977, 15.021], [6.795, 2.633, 18.492], [1.819, 2.725, 23.845], [6.733, 9.414, 18.638], [0.126, 8.126, 18.213], [4.181, 0.877, 19.708], [2.893, 9.716, 19.829], [7.095, 6.252, 16.422], [5.351, 6.347, 20.083], [4.044, 1.762, 15.594], [4.226, 4.478, 21.836], [8.182, 9.714, 20.052], [9.475, 4.484, 21.834], [2.971, 7.976, 23.421], [0.213, 2.778, 20.038], [0.189, 9.81, 20.147], [9.479, 7.976, 21.836], [5.174, 8.018, 18.078], [2.968, 0.976, 23.418], [6.746, 0.978, 22.032], [1.318, 6.247, 18.335], [0.385, 9.726, 22.316], [5.636, 6.228, 22.32], [3.869, 7.863, 19.76], [9.358, 8.062, 19.751], [9.472, 0.982, 21.833], [1.5, 4.478, 22.031], [9.512, 9.73, 23.784], [9.51, 2.73, 23.785], [10.258, 6.198, 20.079], [9.513, 6.228, 23.791], [7.532, 4.703, 18.725], [7.194, 9.343, 16.62], [1.453, 9.816, 18.389], [9.285, 4.354, 19.731], [6.75, 4.479, 22.029], [7.818, 0.799, 18.241], [1.882, 2.881, 16.154], [5.41, 9.705, 20.189], [4.222, 0.977, 21.835], [7.072, 6.227, 23.848], [4.262, 9.729, 23.793], [2.539, 4.453, 18.046], [3.449, 7.709, 16.18], [8.217, 0.978, 23.417], [8.294, 2.912, 16.842], [4.262, 6.225, 23.789], [8.222, 7.977, 23.419], [1.505, 7.977, 22.029], [2.968, 4.475, 23.419], [7.069, 2.73, 23.846], [6.752, 7.976, 22.031], [5.632, 2.729, 22.319], [7.071, 9.726, 23.846], [9.308, 0.93, 19.707], [2.557, 1.457, 18.678], [5.633, 9.726, 22.32], [8.189, 2.629, 19.986], [4.498, 9.255, 15.461], [0.383, 2.728, 22.316], [1.874, 10.028, 16.373], [8.22, 4.478, 23.419], [1.497, 0.977, 22.029], [1.274, 2.915, 18.104], [0.385, 6.229, 22.319], [5.352, 0.667, 17.97], [7.852, 7.884, 15.403], [4.227, 7.983, 21.838], [4.259, 2.727, 23.788], [8.917, 0.746, 16.001], [2.536, 2.178, 10.523], [7.148, 4.061, 14.408], [0.802, 4.324, 11.601], [8.199, 4.669, 15.897], [10.407, 4.575, 18.041], [5.461, 3.802, 17.422], [6.62, 8.234, 13.95], [3.817, 3.935, 16.26], [7.677, 7.54, 18.794], [9.26, 6.218, 15.025], [5.83, 2.454, 12.672], [4.528, 4.165, 14.357], [5.966, 6.024, 18.198], [5.948, 8.507, 12.164], [2.46, 6.51, 19.914], [5.458, 2.447, 20.046], [1.526, 6.55, 16.291], [5.435, 0.363, 15.917], [0.012, 0.938, 17.998], [0.622, 7.459, 14.502], [2.626, 8.067, 17.984], [2.044, 1.051, 15.133], [9.526, 8.936, 15.1]]}, "structure_after_r2SCAN": {"cell_angstrom": [10.5, 10.5, 29.0], "elements": "O Si O Si O O O Si Si Si Si O O O O O O O Si O O O O O O O O Si Si O O O Si Si Si Si O O O O O Si O Si Si O O Si O O O Si Si Si O O Si O O O O O O O O O O Si Si O O Si O O O O Hf O Hf O Hf O O O O O O O Hf O O O O Hf O Hf Hf Hf Hf Hf O O O O O O O O Hf Hf O O O O O O O O Hf Hf O O Hf O Hf O O Hf O Hf O Hf O O Hf O Hf O Hf Hf O Hf O O Ce O O O Zr O O O Zr O O O O Zr Zr O O O Zr O Ce O Zr O", "tags": "111000110111011110001100110111010010110011110001111000000001000001000001122112111111121221121221221122221211112111222112122222222112112122121122111111111111111111111111", "positions_angstrom": [[7.226, 7.228, 11.327], [5.839, 3.879, 13.351], [6.733, 2.176, 10.086], [8.991, 2.382, 6.254], [5.299, 9.043, 7.153], [9.316, 6.219, 5.168], [0.239, 1.231, 14.745], [9.498, 1.336, 10.968], [4.609, 7.704, 7.736], [10.027, 5.278, 11.198], [6.732, 1.526, 11.628], [4.461, 5.88, 16.474], [9.418, 9.768, 7.516], [1.209, 8.775, 12.127], [7.146, 5.306, 9.686], [2.148, 7.115, 10.242], [3.969, 5.34, 9.694], [3.86, 3.095, 8.042], [1.38, 1.75, 6.613], [6.755, 5.609, 5.161], [2.466, 0.439, 13.0], [4.576, 7.812, 9.327], [10.026, 8.776, 5.167], [5.055, 3.831, 5.902], [8.6, 4.959, 11.874], [8.779, 0.65, 9.682], [8.08, 2.36, 7.608], [3.747, 6.844, 10.349], [1.252, 3.213, 10.432], [0.041, 6.708, 11.797], [10.437, 7.407, 7.366], [6.25, 10.464, 11.674], [5.292, 5.45, 5.834], [2.692, 6.386, 6.185], [2.647, 0.922, 9.357], [8.342, 5.941, 8.794], [4.359, 7.301, 11.755], [9.731, 5.561, 9.612], [0.071, 2.704, 6.527], [8.96, 0.892, 5.55], [1.712, 4.148, 9.241], [1.541, 10.351, 11.856], [10.319, 2.507, 10.2], [0.847, 7.806, 10.88], [9.948, 10.167, 6.018], [8.339, 5.241, 7.353], [8.464, 3.611, 5.335], [7.592, 1.45, 8.892], [8.324, 1.698, 12.02], [0.072, 0.506, 11.798], [5.998, 4.973, 12.138], [4.161, 2.634, 6.52], [5.199, 0.071, 7.668], [8.218, 5.172, 5.734], [0.951, 0.298, 6.015], [2.693, 2.35, 5.848], [10.4, 7.28, 5.735], [2.547, 5.174, 7.278], [3.906, 0.121, 8.647], [10.416, 8.514, 9.761], [8.208, 7.57, 8.635], [5.4, 6.366, 7.201], [3.919, 6.022, 5.151], [6.625, 0.3, 8.376], [1.715, 1.569, 8.177], [2.109, 10.232, 10.318], [4.995, 1.237, 6.542], [9.597, 8.398, 8.366], [3.162, 4.442, 8.606], [3.12, 7.67, 7.079], [1.366, 6.71, 5.334], [7.197, 5.604, 11.292], [2.694, 7.698, 14.193], [1.965, 9.626, 23.601], [1.966, 6.128, 23.605], [7.24, 0.872, 14.772], [6.932, 2.511, 18.255], [1.963, 2.626, 23.601], [6.873, 9.318, 18.409], [0.264, 8.035, 17.964], [4.326, 0.774, 19.475], [3.037, 9.619, 19.608], [7.165, 6.2, 16.204], [5.511, 6.262, 19.845], [4.206, 1.677, 15.42], [4.37, 4.378, 21.592], [8.324, 9.611, 19.813], [9.619, 4.384, 21.59], [3.116, 7.877, 23.177], [0.335, 2.684, 19.805], [0.325, 9.713, 19.909], [9.623, 7.876, 21.592], [5.301, 7.938, 17.825], [3.112, 0.877, 23.174], [6.891, 0.879, 21.788], [1.477, 6.122, 18.143], [0.53, 9.626, 22.072], [5.78, 6.128, 22.076], [4.019, 7.77, 19.533], [9.501, 7.963, 19.506], [9.616, 0.883, 21.589], [1.645, 4.378, 21.787], [9.656, 9.63, 23.54], [9.654, 2.631, 23.541], [10.409, 6.1, 19.829], [9.658, 6.128, 23.547], [7.733, 4.598, 18.349], [7.338, 9.277, 16.393], [1.599, 9.712, 18.182], [9.426, 4.259, 19.489], [6.895, 4.38, 21.786], [7.951, 0.693, 18.016], [2.017, 2.78, 15.964], [5.551, 9.596, 19.95], [4.366, 0.878, 21.591], [7.217, 6.128, 23.604], [4.407, 9.629, 23.549], [2.671, 4.327, 17.878], [3.627, 7.633, 15.997], [8.362, 0.879, 23.173], [8.458, 2.744, 16.579], [4.407, 6.126, 23.545], [8.366, 7.877, 23.175], [1.65, 7.878, 21.785], [3.112, 4.376, 23.175], [7.214, 2.63, 23.602], [6.897, 7.877, 21.787], [5.776, 2.629, 22.075], [7.216, 9.627, 23.602], [9.438, 0.832, 19.477], [2.704, 1.374, 18.472], [5.778, 9.627, 22.076], [8.32, 2.548, 19.735], [4.674, 9.156, 15.157], [0.527, 2.628, 22.072], [2.073, 9.939, 16.191], [8.364, 4.379, 23.175], [1.641, 0.877, 21.785], [1.39, 2.793, 17.898], [0.529, 6.129, 22.076], [5.486, 0.539, 17.736], [8.024, 7.778, 15.259], [4.372, 7.884, 21.594], [4.404, 2.628, 23.544], [9.083, 0.636, 15.767], [2.508, 2.143, 10.519], [7.149, 4.016, 14.31], [0.767, 4.278, 11.597], [8.272, 4.57, 15.788], [10.549, 4.463, 17.809], [5.617, 3.703, 17.196], [6.844, 8.132, 13.788], [3.916, 3.834, 16.112], [7.823, 7.44, 18.547], [9.393, 6.068, 14.92], [5.817, 2.427, 12.599], [4.499, 4.151, 14.196], [6.093, 5.923, 17.964], [5.969, 8.493, 12.119], [2.618, 6.405, 19.705], [5.606, 2.339, 19.797], [1.733, 6.397, 16.103], [5.603, 0.257, 15.674], [0.156, 0.845, 17.777], [0.758, 7.288, 14.382], [2.76, 7.964, 17.782], [2.237, 0.96, 14.962], [9.712, 8.807, 14.941]]}, "run_times": ["melt and quench of 2 cells with the learned potential PET-MAD, 64 runs (168 atoms): 2,177 to 7,781 s each on 4 vCPUs (AMD EPYC, Intel Xeon).", "r²SCAN relaxation, 128 runs (168 atoms): 385 to 3,536 s each on 16 vCPUs (AMD EPYC, Intel Xeon).", "HSE06 single point, 4 runs (168 atoms): 550 to 2,776 s each on 16 vCPUs (AMD EPYC, Intel Xeon)."]}